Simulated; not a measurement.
{"formula": "Y3Zr3CuTe2", "space_group": "P-62m", "property": "surface energy and work function", "of": {"face": "(1 1 -2 0)", "terminations": ["Zr, with 2 Y at 0.22 Å beneath it as cut", "2 Zr, with CuTe2 at 0.90 Å beneath it as cut"]}, "method": {"name": "r²SCAN on a slab", "program": "dft", "known_error": "In our r²SCAN tests on four faces of Fe and Ni, work functions were 0.25 to 1.0 eV too low, and Fe's mean surface energy matched measurement; other magnets' are untested."}, "notes": ["The slab was started in the crystal's magnetic order, and no other was tried at the face.", "The surface stress is rough: in our test on one face of a metal, it went from 0.8 to 1.9 N/m with the mesh and the thickness.", "The cut breaks 18.0 Y–Zr (3.41 to 3.59 Å), 7.2 Y–Te (3.16 Å), 7.2 Zr–Te (3.15 Å) and 1.8 Y–Cu (3.16 Å) bonds per nm², for the two new faces together.", "The slab's two sides differ, so its energy and stress are their means, and any pair of numbers is in the order of the terminations.", "The slab is bare and stoichiometric. A learned potential (PET-OMat) chose its cut and starting positions, from which r²SCAN relaxed it, with its middle held. A reconstruction may have been missed, and no other thickness was tried.", "The values leave out spin–orbit coupling."], "caution": "The crystal's structure or ground state is in some doubt; see the notes after the results.", "values": {"mean_surface_energy_J_per_m2": 1.05, "work_function_eV": [3.25, 3.11], "mean_tensile_surface_stress_averaged_over_directions_N_per_m": 0.5, "outer_atoms_move_out_from_slab_middle_A": [{"Zr": -0.04}, {"Zr": -0.1}]}, "structure": {"cell": {"a": 7.936, "c": 4.037}, "sites": [["Y", "3f", 0.3983, 0, 0], ["Zr", "3g", 0.7726, 0, 0.5], ["Cu", "1a", 0, 0, 0], ["Te", "2d", "1/3", "2/3", 0.5]], "relaxed_in": "r²SCAN", "starting_structure": "a calculated one from the Open Quantum Materials Database", "slab": {"atoms": 27, "thickness_A": 11.9, "surface_cell": {"a": 4.04, "b": 13.75, "gamma": 90.0}}}, "ground_state": {"method": "r²SCAN", "program": "dft", "energy_above_hull_meV_per_atom": 66, "magnetic_order": "ferromagnetic", "kind_of_order_is_decided_in_this_method": false}, "notes_on_the_results": {"notes": ["Another cut of this face gives 1.07 J/m², as the mean of its two sides.", "The remaining notes are on the crystal's structure and ground state.", "The magnetic order is undecided, since the lowest states are too close to rank with confidence. DFT often gives a metal weak moments that the real one lacks, so this one's may not be real."]}, "run_times": {"this_property": ["The learned potential PET-OMat, first guess at the structure, which DFT may not use (9 atoms): 9 s on 4 vCPUs (AMD EPYC).", "The learned potential PET-OMat, screening and relaxations of candidate slabs, 3 runs (at most 96 atoms): from 41 s (1 face) to 2.2 min (10 faces) on 16 vCPUs, summing to 3.7 min.", "r²SCAN relaxation in a fixed cell, 4 runs (spin-polarised, cell with vacuum): from 4.5 min (18 atoms, 45 k-points, 6 steps) to 1.7 h (27 atoms, 27 k-points, 7 steps) on 16 vCPUs, summing to 2.7 h.", "r²SCAN single point, 8 runs (spin-polarised): from 2.2 min (9 atoms, 833 k-points) to 4.6 min (27 atoms, 49 k-points, cell with vacuum) on 16 vCPUs, summing to 30 min.", "r²SCAN single point, 2 runs (27 atoms, 56 k-points, spin-polarised, cell with vacuum): 25 to 37 min each on 32 vCPUs.", "r²SCAN single point, with its SCF unconverged, 2 runs (27 atoms, 56 k-points, spin-polarised, cell with vacuum): 19 to 27 min each on 16 vCPUs (AMD EPYC).", "Together these used 98 vCPU-hours.", "These runs were for 4 cuts of its faces together."]}}